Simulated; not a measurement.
{"series": "Permittivity and gap: rutile TiO₂ with n times 1 Sr for Ti and 1 O vacancy, in the lowest arrangement found, stress-free", "what_changes": "the share", "about": "These values are gathered from the members' own records, and the series may have further members that aren't given here. A pair of members is compared in the methods that have both. The methods disagree on it if two put it in opposite orders, each by more than any stated margin, and it's otherwise too close to tell if one is within that margin. Signs are counted likewise. A percentage is null where the mean size is within the margin. Agreement between methods doesn't show that they're right.", "quantities": [{"quantity": "1000 over the mean static permittivity", "methods_and_checks": [{"for": ["n = 0"], "about": "DFT in VASP at 0 K, in small ordered cells, from structures that the learned potential PET-MAD proposed. Each functional has its own relaxations. A ferroelectric cell's permittivity is that of one frozen domain. So a dopant or strain that makes it more polar can lower it here, and yet raise it at room temperature, by bringing the Curie point nearer. No such permittivity has a check against measurements. Of the checks against measurements that bear on such cells, r²SCAN+rVV10 passed 1 and missed 2, as the members' records say. Undoped rutile TiO₂ is much too soft here. Its permittivity in r²SCAN+rVV10 is about 270 along a and 440 along c, against a measured 90 and 167 at room temperature, and 115 and 251 at 4 K (Samara and Peercy). So it probably turns polar too readily with strain or dopants. In PBEsol even the stress-free crystal distorts, by its vibration at (½, ½, ¼), which the real one doesn't."}, {"for": ["n = 1 in 16 formula units, Ti₁₅SrO₃₁", "n = 1 in 12 formula units, Ti₁₁SrO₂₃", "n = 1 in 8 formula units, Ti₇SrO₁₅", "n = 2 in 8 formula units, Ti₆Sr₂O₁₄"], "about": "DFT in VASP at 0 K, in small ordered cells, from structures that the learned potential PET-MAD proposed. Each functional has its own relaxations. A ferroelectric cell's permittivity is that of one frozen domain. So a dopant or strain that makes it more polar can lower it here, and yet raise it at room temperature, by bringing the Curie point nearer. No such permittivity has a check against measurements. Of the checks against measurements that bear on such cells, r²SCAN+rVV10 passed 1 and missed 3, as the members' records say. It missed the check of changes with doping and alloying. A doped cell is one arrangement in one shape of cell, either of which can decide the sign of a change. Undoped rutile TiO₂ is much too soft here. Its permittivity in r²SCAN+rVV10 is about 270 along a and 440 along c, against a measured 90 and 167 at room temperature, and 115 and 251 at 4 K (Samara and Peercy). So it probably turns polar too readily with strain or dopants. In PBEsol even the stress-free crystal distorts, by its vibration at (½, ½, ¼), which the real one doesn't."}], "members": [{"member": "n = 0", "note": "Its own record lists a doubt.", "r²SCAN+rVV10": 3.1, "PBEsol": 2.1, "LDA": 4.1}, {"member": "n = 1 in 16 formula units, Ti₁₅SrO₃₁", "note": "By formal charges, its ions' shifts give a polarisation in µC/cm² of 13.5 in r²SCAN+rVV10, 14.8 in PBEsol and 13.7 in the LDA. Its own record lists a doubt.", "r²SCAN+rVV10": 7.9, "PBEsol": 7.7, "LDA": 7.5}, {"member": "n = 1 in 12 formula units, Ti₁₁SrO₂₃", "note": "By formal charges, its ions' shifts give a polarisation in µC/cm² of 53.1 in r²SCAN+rVV10, 54 in PBEsol and 55 in the LDA. The rutile cell is at the edge of what counts as that phase, since in r²SCAN+rVV10, PBEsol and the LDA its bonds or its shape have changed by more than the search itself allowed. Its own record lists a doubt.", "r²SCAN+rVV10": 16.2, "PBEsol": 15.6, "LDA": 16.1}, {"member": "n = 1 in 8 formula units, Ti₇SrO₁₅", "note": "By formal charges, its ions' shifts give a polarisation in µC/cm² of 3.5 in r²SCAN+rVV10, 3.4 in PBEsol and 3.5 in the LDA. In the LDA a direction is too flat to resolve, so the value may be as low as 0. Its own record lists a doubt.", "r²SCAN+rVV10": 35.5, "PBEsol": 33.7, "LDA": 31.5}, {"member": "n = 2 in 8 formula units, Ti₆Sr₂O₁₄", "note": "As the cell repeats, its added Sr atoms form endless sheets of sites under 4.7 Å apart. By formal charges, its ions' shifts give a polarisation in µC/cm² of 20.1 in r²SCAN+rVV10, 22.1 in PBEsol and 18.5 in the LDA. The rutile cell is at the edge of what counts as that phase, since in r²SCAN+rVV10 and the LDA its bonds or its shape have changed by more than the search itself allowed. Its own record lists a doubt.", "r²SCAN+rVV10": 44.4, "PBEsol": 49.3, "LDA": 47.7}], "agreement": {"margin": 0.5, "all methods": {"on_each_member's_sign": {"agree": 5, "disagree": 0}, "on_each_pair's_order": {"agree": 10, "disagree": 0}}, "PBEsol against r²SCAN+rVV10": {"on_each_member's_sign": {"agree": 5, "disagree": 0}, "on_each_pair's_order": {"agree": 10, "disagree": 0}, "mean_difference": 0.26, "mean_absolute_difference_as_percent_of_the_mean_size": 7.9, "mean_absolute_difference_in_changes_between_members_as_percent_of_their_mean_size": 12.9}, "LDA against r²SCAN+rVV10": {"on_each_member's_sign": {"agree": 5, "disagree": 0}, "on_each_pair's_order": {"agree": 10, "disagree": 0}, "mean_difference": -0.04, "mean_absolute_difference_as_percent_of_the_mean_size": 8.2, "mean_absolute_difference_in_changes_between_members_as_percent_of_their_mean_size": 14.5}}}, {"quantity": "the permittivity between fields of ±1 MV/cm along the most polarisable axis", "methods_and_checks": [{"for": ["n = 0"], "about": "DFT in VASP at 0 K, in small ordered cells, from structures that the learned potential PET-MAD proposed. Each functional has its own relaxations. Of the checks against measurements that bear on such cells, r²SCAN+rVV10 passed none and missed 1, as the members' records say."}, {"for": ["n = 1 in 16 formula units, Ti₁₅SrO₃₁", "n = 1 in 12 formula units, Ti₁₁SrO₂₃", "n = 1 in 8 formula units, Ti₇SrO₁₅", "n = 2 in 8 formula units, Ti₆Sr₂O₁₄"], "about": "DFT in VASP at 0 K, in small ordered cells, from structures that the learned potential PET-MAD proposed. Each functional has its own relaxations. Of the checks against measurements that bear on such cells, r²SCAN+rVV10 passed none and missed 1, as the members' records say. A doped cell is one arrangement in one shape of cell, either of which can decide the sign of a change."}], "members": [{"member": "n = 0", "note": "Its own record lists a doubt.", "r²SCAN+rVV10": 304.0, "PBEsol": 415.0, "LDA": 272.0}, {"member": "n = 1 in 16 formula units, Ti₁₅SrO₃₁", "note": "The field switches it in r²SCAN+rVV10. Its own record lists a doubt.", "r²SCAN+rVV10": 196.0, "PBEsol": 230.0, "LDA": 189.0}, {"member": "n = 1 in 12 formula units, Ti₁₁SrO₂₃", "note": "The rutile cell is at the edge of what counts as that phase, since in r²SCAN+rVV10, PBEsol and the LDA its bonds or its shape have changed by more than the search itself allowed. Its own record lists a doubt.", "r²SCAN+rVV10": 67.8, "PBEsol": 67.5, "LDA": 63.1}, {"member": "n = 1 in 8 formula units, Ti₇SrO₁₅", "note": "Its own record lists a doubt.", "r²SCAN+rVV10": 27.9, "PBEsol": 29.8, "LDA": 30.4}, {"member": "n = 2 in 8 formula units, Ti₆Sr₂O₁₄", "note": "As the cell repeats, its added Sr atoms form endless sheets of sites under 4.7 Å apart. The rutile cell is at the edge of what counts as that phase, since in r²SCAN+rVV10 and the LDA its bonds or its shape have changed by more than the search itself allowed. Its own record lists a doubt.", "r²SCAN+rVV10": 24.6, "PBEsol": 23.7, "LDA": 23.1}], "agreement": {"margin": 8.2, "all methods": {"on_each_member's_sign": {"agree": 5, "disagree": 0}, "on_each_pair's_order": {"agree": 9, "disagree": 0, "too_close_to_tell": 1}}, "PBEsol against r²SCAN+rVV10": {"on_each_member's_sign": {"agree": 5, "disagree": 0}, "on_each_pair's_order": {"agree": 9, "disagree": 0, "too_close_to_tell": 1}, "mean_difference": 29.1, "mean_absolute_difference_as_percent_of_the_mean_size": 23.9, "mean_absolute_difference_in_changes_between_members_as_percent_of_their_mean_size": 35.5}, "LDA against r²SCAN+rVV10": {"on_each_member's_sign": {"agree": 5, "disagree": 0}, "on_each_pair's_order": {"agree": 9, "disagree": 0, "too_close_to_tell": 1}, "mean_difference": -8.54, "mean_absolute_difference_as_percent_of_the_mean_size": 7.7, "mean_absolute_difference_in_changes_between_members_as_percent_of_their_mean_size": 10.2}}}, {"quantity": "the gap, in eV", "methods_and_checks": [{"for": ["n = 0"], "about": "DFT in VASP at 0 K, in small ordered cells, from structures that the learned potential PET-MAD proposed. Each functional has its own relaxations, but for the hybrids and any G₀W₀, which are on the r²SCAN+rVV10 structures. Of the checks against measurements that bear on such cells, HSE06 passed 1 and missed none, as the members' records say."}, {"for": ["n = 1 in 16 formula units, Ti₁₅SrO₃₁", "n = 1 in 12 formula units, Ti₁₁SrO₂₃", "n = 1 in 8 formula units, Ti₇SrO₁₅", "n = 2 in 8 formula units, Ti₆Sr₂O₁₄"], "about": "DFT in VASP at 0 K, in small ordered cells, from structures that the learned potential PET-MAD proposed. Each functional has its own relaxations, but for the hybrids and any G₀W₀, which are on the r²SCAN+rVV10 structures. Of the checks against measurements that bear on such cells, HSE06 passed 1 and missed none, as the members' records say. A doped cell is one arrangement in one shape of cell, either of which can decide the sign of a change."}], "members": [{"member": "n = 0", "note": "Its own record lists a doubt.", "r²SCAN+rVV10": 2.21, "PBEsol": 1.87, "LDA": 1.84, "HSE06": 3.4, "dielectric-dependent hybrid": 3.0, "G₀W₀": 3.56}, {"member": "n = 1 in 16 formula units, Ti₁₅SrO₃₁", "note": "Its own record lists a doubt.", "r²SCAN+rVV10": 2.39, "PBEsol": 2.05, "LDA": 1.99, "HSE06": 3.6, "dielectric-dependent hybrid": 3.36}, {"member": "n = 1 in 12 formula units, Ti₁₁SrO₂₃", "note": "The rutile cell is at the edge of what counts as that phase, since in r²SCAN+rVV10, PBEsol and the LDA its bonds or its shape have changed by more than the search itself allowed. Its own record lists a doubt.", "r²SCAN+rVV10": 2.66, "PBEsol": 2.32, "LDA": 2.25, "HSE06": 3.85, "dielectric-dependent hybrid": 3.71}, {"member": "n = 1 in 8 formula units, Ti₇SrO₁₅", "note": "Its own record lists a doubt.", "r²SCAN+rVV10": 3.04, "PBEsol": 2.66, "LDA": 2.64, "HSE06": 4.27, "dielectric-dependent hybrid": 4.39}, {"member": "n = 2 in 8 formula units, Ti₆Sr₂O₁₄", "note": "As the cell repeats, its added Sr atoms form endless sheets of sites under 4.7 Å apart. The rutile cell is at the edge of what counts as that phase, since in r²SCAN+rVV10 and the LDA its bonds or its shape have changed by more than the search itself allowed. Its own record lists a doubt.", "r²SCAN+rVV10": 3.47, "PBEsol": 3.13, "LDA": 3.06, "HSE06": 4.72, "dielectric-dependent hybrid": 5.05}], "agreement": {"margin": 0.02, "all methods": {"on_each_member's_sign": {"agree": 5, "disagree": 0}, "on_each_pair's_order": {"agree": 10, "disagree": 0}}, "PBEsol against r²SCAN+rVV10": {"on_each_member's_sign": {"agree": 5, "disagree": 0}, "on_each_pair's_order": {"agree": 10, "disagree": 0}, "mean_difference": -0.348, "mean_absolute_difference_as_percent_of_the_mean_size": 12.6, "mean_absolute_difference_in_changes_between_members_as_percent_of_their_mean_size": 2.5}, "LDA against r²SCAN+rVV10": {"on_each_member's_sign": {"agree": 5, "disagree": 0}, "on_each_pair's_order": {"agree": 10, "disagree": 0}, "mean_difference": -0.398, "mean_absolute_difference_as_percent_of_the_mean_size": 14.5, "mean_absolute_difference_in_changes_between_members_as_percent_of_their_mean_size": 2.8}, "HSE06 against r²SCAN+rVV10": {"on_each_member's_sign": {"agree": 5, "disagree": 0}, "on_each_pair's_order": {"agree": 10, "disagree": 0}, "mean_difference": 1.21, "mean_absolute_difference_as_percent_of_the_mean_size": 44.1, "mean_absolute_difference_in_changes_between_members_as_percent_of_their_mean_size": 5.0}, "dielectric-dependent hybrid against r²SCAN+rVV10": {"on_each_member's_sign": {"agree": 5, "disagree": 0}, "on_each_pair's_order": {"agree": 10, "disagree": 0}, "mean_difference": 1.15, "mean_absolute_difference_as_percent_of_the_mean_size": 41.7, "mean_absolute_difference_in_changes_between_members_as_percent_of_their_mean_size": 61.8}}}]}